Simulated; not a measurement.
{"formula": "K2SnO3", "space_group": "Pnma", "property": "relaxed structure and formation energy", "method": {"name": "r²SCAN", "program": "dft", "known_error": "On oxides and halides in our tests, it missed measured formation enthalpies by 0.07 eV per atom and volumes by 1% on average. Its competing phases and elements may have used any of our builds. Put on one zero, their energies agreed within 0.13 meV per atom in nine of ten, but about one magnetic run in fifty ended in another state."}, "notes": ["The values with spin–orbit coupling rest on a further run, with no atom moved. All the others leave it out.", "The hull is built from a list of measured and predicted phases of these elements, in the same method. Most of those were relaxed by a learned potential and then loosely by DFT, which in a few left the potential's cell as it was.", "A label such as O1 counts that element's sites, in the structure's order.", "The formation energy is relative to bcc K, grey Sn and O₂ molecules.", "The gap in r²SCAN is typically 20 to 30% too narrow, by our tests."], "values": {"formation_energy_eV_per_atom": -1.781, "energy_above_hull_meV_per_atom": 0, "cohesive_energy_eV_per_atom": 4.03, "band_gap_eV": 2.91, "gap_is_direct": true, "least_direct_gap_eV": 2.91, "density_g_per_cm3": 3.88, "volume_Å3_per_atom": 17.45, "magnetic_order": "none", "formation_energy_with_spin_orbit_eV_per_atom": -1.778, "band_gap_with_spin_orbit_eV": 2.91, "least_direct_gap_with_spin_orbit_eV": 2.91, "dimensions_of_bonding": 3, "is_polar": false, "nearest_neighbours_Å": {"Sn–O": 1.93, "K–O": 2.65}, "neighbours": {"K": "6 O at 2.65 to 3.04 Å", "Sn": "5 O (1 at 1.93, 2 at 2.06 and 2 at 2.08 Å) [SnO₅ square pyramid]", "O1": "1 Sn at 1.93 Å and 4 K (2 at 2.65 and 2 at 2.82 Å)", "O2": "2 Sn at 2.06 and 2.08 Å (99° apart) and 4 K at 2.74 to 3.04 Å"}, "shortest_distances_of_other_pairs_Å": {"Sn–Sn": 3.14, "K–K": 3.35, "K–Sn": 3.51}, "lowest_mixture_of_other_formulas": [{"formula": "K4SnO4", "space_group": "P-1", "share_of_atoms": 0.6, "formation_energy_eV_per_atom": -1.675, "structure_is_from": "the Materials Project"}, {"formula": "K2Sn3O7", "space_group": "Pnma", "share_of_atoms": 0.4, "formation_energy_eV_per_atom": -1.886, "structure_is_from": "the Materials Project"}], "energy_above_that_mixture_meV_per_atom": -22}, "measured": ["Measured at an unlisted temperature: a = 5.740 Å, b = 10.340 Å and c = 7.140 Å (Gatehouse and Lloyd, Journal of Solid State Chemistry 2, 410, 1970; COD 1527400). The relaxed volume is 1.2% smaller. In the measured cell, the relaxed fractional coordinates put every atom within 0.19 Å of its measured place.", "Measured: density 3.83 g/cm³ (X-ray density, X-ray diffraction).", "Measured: volume 17.66 Å³/atom (diffraction)."], "structure": {"cell": {"a": 5.756, "b": 10.344, "c": 7.035}, "sites": [["K", "8d", 0.2334, 0.0879, 0.1135], ["Sn", "4c", 0.2683, 0.25, 0.6602], ["O", "4c", 0.3401, 0.25, 0.392], ["O", "8d", 0.0075, 0.1207, 0.7262]], "relaxed_in": "r²SCAN", "before_relaxation": {"source": "a measured one from the Crystallography Open Database", "space_group": "Pnma", "cell": {"a": 5.74, "b": 10.34, "c": 7.14}, "sites": [["K", "8d", 0.234, 0.088, 0.113], ["Sn", "4c", 0.267, 0.25, 0.663], ["O", "4c", 0.31, 0.25, 0.4], ["O", "8d", 0.02, 0.113, 0.73]]}}, "notes_on_the_results": {"notes": ["DFT reaches this structure both by itself and after a learned potential has taken the relaxation's first steps. No distortion of lower symmetry was looked for, except any that an order of spins or orbitals brings, so the crystal may be unstable against one.", "Through its 5 O, Sn shares edges with 2 Sn. That count leaves out K.", "Another structure of this formula, one built by analogy with a form of Rb₂SnO₃, in space group Cmc2_1, lies 1 meV per atom above the crystal, which counts as a tie, and has nearly the same volume.", "The relaxed crystal is itself among the listed phases, one from the Materials Project, and the Materials Project or the COD lists a sample in its space group.", "No moments survive from a start with parallel spins.", "The band gap is direct, at Γ."]}, "run_times": {"relaxation_and_ground_state": ["The learned potential PET-MAD, first guess at the structure, which DFT may not use (24 atoms): 14 s on 4 vCPUs (AMD EPYC).", "r²SCAN single point, 3 runs (24 atoms): from 11 s (18 k-points) to 27 s (24 k-points, spin-polarised) on 4 vCPUs (AMD EPYC), summing to 64 s.", "r²SCAN single point (24 atoms, 96 k-points): 11 s on 16 vCPUs (AMD EPYC).", "r²SCAN relaxation (24 atoms, 24 k-points, 4 steps): 10 s on 16 vCPUs (AMD EPYC).", "r²SCAN relaxation (24 atoms, 18 k-points, 5 steps): 21 s on 4 vCPUs (AMD EPYC).", "r²SCAN single point with band energies (24 atoms, 24 k-points, bands at 57 k-points): 14 s on 16 vCPUs (AMD EPYC).", "r²SCAN single point with band energies (24 atoms, 24 k-points, bands at 4 k-points): 12 s on 4 vCPUs (AMD EPYC).", "r²SCAN+SOC single point with band energies (24 atoms, 18 k-points, bands at 12 k-points): 23 s on 16 vCPUs (AMD EPYC).", "Together these used 23 vCPU-minutes."]}}